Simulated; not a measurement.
{"property": "adsorption energy", "adsorbate": "SiH2Br2", "adsorbate_name": "dibromosilane", "adsorbate_formula": "H2Br2Si", "surface": "bare Cu(111)", "series": ["Adsorption of the disubstituted silanes, SiH2X2, on bare Cu(111), changing the group X", "Adsorption of SiH2Br2 on the metals, nitrides and oxides that meet in selective deposition, changing the surface"], "definition": "The energy of the slab with one adsorbate, less those of the relaxed clean slab and the free adsorbate, so that a negative one means binding. It has no zero-point, thermal or spin–orbit term.", "method": "Plane-wave PAW DFT, with a dipole correction and Gaussian smearing of 0.2 eV, extrapolated to none. r²SCAN+rVV10 relaxed the slabs at a cutoff of 570 eV with a shifted 2×2 mesh, and their energies are single points with a shifted 4×4 mesh. rev-vdW-DF2 and vdW-DF2 each relaxed the lowest structure and its references again, with no search of its own (so a looser form may be lower in it) and with the slab scaled to its own lattice, at 510 eV (570 for vdW-DF2). The free adsorbate is in a box, at Γ with 0.01 eV of smearing. The DFT code's cutoffs are the middle of a smooth edge, and its single points have its search for lower electronic states. The slab's runs have no spin.", "slab": "The slab was cut from the bulk crystal, with 4 atomic layers. The lowest 2 are held at the bulk's places. Its cell has 64 Cu, and one adsorbate on one side, which is 1.14 per nm².", "search": "The learned potential PET-MAD with D3 and another learned potential proposed poses from 208 starts and 48 further moves. DFT took a few steps in 10 trials, and went on to relax 3. The search was for the whole molecule, and didn't look for its reactions, whose products may lie much lower. Starts were put in contact, so a barrier may lie between the gas and a structure here.", "known_errors": "Against 16 measured energies of NH₃ and small organic molecules on Cu, Ag, Au and Pt, r²SCAN+rVV10 failed our check. It missed them by 0.22 eV on average (31% of their mean), always binding too strongly, and changes between like cases by 0.22 eV (42%). The other methods' errors in the energies were 11% in rev-vdW-DF2, 34% in vdW-DF2 and 55% in RPBE (4 cases). None of those adsorbates had Br or Si. Against the RPA on its own structures, on Cu, Ru, Mo and TiN, r²SCAN+rVV10 bound molecules more strongly by 0.42 eV on average (44%, in 38 cases), and atoms and radicals by 0.45 eV (12%, in 17). rev-vdW-DF2 did so by 21% and 13%. In 70 random cases, two searches that were at least as thorough as this one differed by over 0.05 eV in five (by up to 1.2 eV, or about 50%), and in a sixth only one of them found a minimum with the molecule whole. So a lower structure is missed in a few per cent or more. In 25 cases, 1.3 to 2 times the area moved the energy by 0.02 eV on average (1%), and 0.19 at most. On ten metallic faces two more held layers moved CO's and O's energies by 0.06 eV on average (2%), and by 0.13 at most.", "adsorption_energy_eV": {"r²SCAN+rVV10": -0.94, "rev-vdW-DF2": -0.58, "vdW-DF2": -0.32}, "agreement": "The 3 functionals agree on the sign. They span 0.62 eV, or 66% of r²SCAN+rVV10's value.", "lower_product_from_another_start": {"about": "So in r²SCAN+rVV10 the whole adsorbate is at best metastable. The barrier to this wasn't calculated and may be high, and other products may lie lower.", "binding": "It is split into BrH2Si (bonded to the surface's Cu) and Br (bonded to the surface's Cu). Within the adsorbate 1 Br–Si bond opened.", "energy_from_the_same_zero_eV": {"r²SCAN+rVV10": -1.81, "rev-vdW-DF2": -1.37, "vdW-DF2": -0.64}}, "log10_of_the_desorption_rate_per_s": {"about": "Only an estimate, which takes the binding energy for the barrier. Its prefactor of 1e16 per second is assumed, and could be off by two or three powers of ten. Each 0.1 eV of error in the energy is about another, and r²SCAN+rVV10 mostly binds too strongly, so the true rate is probably higher, and may lie outside the range. A reaction may come first.", "150 °C": {"r²SCAN+rVV10": 5, "range_over_the_functionals": [5, 12]}, "300 °C": {"r²SCAN+rVV10": 8, "range_over_the_functionals": [8, 13]}}, "in_r²SCAN+rVV10": {"geometry": {"about": "A bond here is a distance within 0.4 Å of the sum of two covalent radii, or 0.3 Å with H.", "binding": "Its Si is bonded to 2 Cu of the surface; 2 of its H are each bonded to 1 Cu of the surface; 1 of its Br is bonded to 1 Cu of the surface.", "bonds_to_the_surface": {"adsorbate Si (which had bonds to 2 Br and 2 H) to surface Cu": {"ang": [2.29, 2.29], "bond_index_ICOBI": [0.24, 0.24]}, "adsorbate H (which had bonds to 1 Si) to surface Cu": {"ang": [1.63, 1.63], "bond_index_ICOBI": [0.12, 0.12]}, "adsorbate Br (which had bonds to 1 Si) to surface Cu": {"ang": [2.79], "bond_index_ICOBI": [0.08]}}, "height_of_its_lowest_Si_over_the_outermost_Cu_ang": 1.91, "its_most_changed_bonds_free_and_adsorbed_ang": {"Si–H": [[1.473, 1.678], [1.473, 1.677]], "Br–Si": [[2.205, 2.288], [2.205, 2.229]]}, "largest_move_in_the_slab_but_for_H_ang": {"Cu": 0.07}, "shortest_distance_to_its_periodic_images_ang": 6.76}, "parts_of_the_energy_eV": {"straining_the_slab": 0.07, "straining_the_adsorbate": 1.59, "joining_the_two_in_those_shapes": -2.6}, "rVV10's_term_within_the_whole_eV": -0.47, "bader_charges_e": {"net_on_the_adsorbate's_atoms": -0.23, "at_its_closest_bonds_before_and_after": {"adsorbate Si (which had bonds to 2 Br and 2 H)": [2.77, 2.1], "adsorbate H (which had bonds to 1 Si)": [-0.67, -0.5], "adsorbate Br (which had bonds to 1 Si)": [-0.71, -0.64], "surface Cu": [-0.03, -0.02]}}, "dipole_of_the_free_adsorbate_debye": 1.01, "work_function_clean_and_covered_eV": [4.93, 4.84], "d_band_centre_of_the_clean_site_from_the_fermi_level_eV": {"Cu": -2.6}, "vibrations": {"about": "Harmonic and unscaled. The slab is fixed but for atoms bonded to the adsorbate (unless 6.5 or more times as heavy as their partner), so some modes are partly the slab's. The zero-point change is with all of it fixed. The adsorbed list has only modes with over 12% of their kinetic energy on the adsorbate, so it may lack the Br–Cu stretching against the surface, in which mostly the slab's lighter atom moves. Modes against the surface are rough, and those under 100 cm⁻¹ aren't listed.", "free_per_cm": [2274, 2257, 943, 837, 688, 550, 464, 396, 119], "adsorbed_per_cm": [1468, 1419, 1002, 942, 587, 575, 439, 367, 282, 220, 175, 117], "change_of_zero_point_energy_on_adsorption_eV": -0.07}, "other_relaxed_structures": [{"binding": "Its H is near enough to the surface's Cu for a long or partial bond.", "closest_bonds": ["adsorbate H (which had bonds to 1 Si) to surface Cu, 2.13 Å"], "energy_from_the_same_zero_eV": -0.6}], "structure": {"about": "In Å, from the slab's nearest atom, with z along the outward normal.", "cell_ang": [[10.07, 0.0, 0.0], [-5.035, 8.721, 0.0], [0.0, 0.0, 27.0]], "adsorbate": ["Si -0.58 -1.18 1.87", "H -1.42 -2.61 1.59", "H 0.24 0.25 1.59", "Br 1.23 -2.23 2.80", "Br -1.93 -0.40 3.46"], "nearest_atoms_of_the_slab": ["Cu 0.00 0.00 0.00", "Cu -1.31 -2.28 0.00", "Cu -2.54 -4.43 -0.05", "Cu 1.25 2.14 -0.05", "Cu 1.28 -2.26 0.01", "Cu -0.01 -4.45 -0.07", "Cu 2.54 -0.04 -0.07", "Cu -3.83 -2.24 -0.05", "Cu -1.29 2.16 -0.05", "Cu -2.56 -0.04 -0.04", "Cu 3.78 -2.24 -0.05", "Cu 2.51 -4.43 -0.05", "Cu -1.26 -3.69 -2.07", "Cu 1.25 0.66 -2.07"]}}, "as_the_other_functionals_relaxed_it": {"rev-vdW-DF2": {"lattice_longer_by_percent": 1.3, "bond_from_its_Si_to_Cu_ang": 2.33}, "vdW-DF2": {"lattice_longer_by_percent": 5.4, "binding": "No atom of it is within bonding distance of the surface, and it has no ordinary hydrogen bond.", "distance_from_its_Br_to_Cu_ang": 3.47}}, "orbital_levels_from_the_vacuum_eV": {"about": "An empty level within 1.2 eV of the vacuum is left out.", "r²SCAN+rVV10": {"free_adsorbate": {"highest_filled": -7.64, "lowest_empty": -1.27}}}, "runs_below": "They are those on the slab with its adsorbate, and any that ran out of memory. The references' had like inputs, and are left out with their warnings. The first steps were stopped after six on purpose, which the DFT code can call a failure.", "run_times": ["relaxations with a learned potential, and not DFT (69 atoms): 12 s on one shared H100.", "search for poses with the learned potential PET-MAD-S 1.6.0 and D3 (69 atoms): 775 s on 16 vCPUs (Intel Xeon).", "r²SCAN+rVV10 first steps from several poses in the DFT code, 3 runs (69 atoms): 333 to 705 s each on 8 vCPUs (AMD EPYC, Intel Xeon).", "r²SCAN+rVV10 relaxation, 3 runs (69 atoms): 99 to 214 s each on 8 vCPUs (AMD EPYC).", "r²SCAN+rVV10 forces at displaced structures, for vibrations, in the DFT code (69 atoms): 2,087 s on 8 vCPUs (AMD EPYC).", "r²SCAN+rVV10 single point, 3 runs (69 atoms): 271 to 344 s each on 16 vCPUs (AMD EPYC, Intel Xeon).", "rev-vdW-DF2 relaxation, 2 runs (69 atoms): 114 to 241 s each on 8 vCPUs (AMD EPYC, Intel Xeon).", "rev-vdW-DF2 single point, 2 runs (69 atoms): 82 to 91 s each on 16 vCPUs (AMD EPYC).", "vdW-DF2 relaxation, 2 runs (69 atoms): 463 to 553 s each on 8 vCPUs (AMD EPYC).", "vdW-DF2 single point, 2 runs (69 atoms): 89 to 139 s each on 16 vCPUs (AMD EPYC, Intel Xeon)."]}